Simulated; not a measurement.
{"material": "amorphous In₃₉Zn₃₆Sn₂₅ oxide", "nominal_atomic_percent": {"In": 15.95, "O": 59.1, "Sn": 10.22, "Zn": 14.72}, "how_its_cells_were_made": "The learned potential PET-MAD-S 1.6 cooled 6 melts of about 100 atoms (starting temperature 3400 to 4000 K) at 75 to 88 K/ps, with its pressure corrected to DFT's, to 45% of their starting temperature, and then to 300 K in a few ps. VASP, in r²SCAN+rVV10 without spin, then relaxed each glass's atoms and volume at 0 K. Springs kept the hot anions from pairing. So fast a quench leaves more disorder than a real glass has, and the composition may really crystallise or unmix.", "cells": 6, "density": {"method": "The volume that VASP's r²SCAN+rVV10 gave after the learned potential's quench.", "known_error": "It was 4% from the measured density (root mean square) in 45 oxide glasses and dense films.", "g_per_cm3": 6.46}, "thermal_conductivity": {"method": "Calculated by the harmonic theory of Allen and Feldman, in r²SCAN+rVV10 without spin, by our plane-wave PAW DFT code. That relaxed each cell's atoms again at its volume, to 0.003 eV/Å, and found its force constants by perturbation theory, at 500 eV and Γ. They were interpolated to 4×4×4 wavevectors, with the long-ranged forces of the Born charges. A mode's diffusivity sums its couplings to the others by the heat flux, and we gave that sum's delta function a Gaussian's standard deviation of 0.95 to 1 meV, which is four spacings of the lower half of the modes. The modes have Bose–Einstein statistics, and the structure is frozen at every temperature. Anharmonicity, the long free paths of sound waves, any electrons' heat and a film's interfaces are left out.", "known_error": "It usually reads low, and it failed its check on films. For about 55 bulk oxide glasses at room temperature, it gave a median 0.8 of the measured value, and 0.65 to 1.1 for eight in ten. About a quarter of those were measured as diffusivities, which we multiplied by our own heat capacities. For 19 oxide and nitride films the median was 0.8 too, but that range was 0.5 to 1.6, and it predicted the changes between one laboratory's films no better than assuming none. In–Zn and In–Ga–Zn oxides read 0.45 to 0.75, and no oxide of Hf or Zr could be checked. Other temperatures are nearly unchecked, and the cold values can be much lower still, as Si₃N₄'s was at 100 K.", "numerical_tests": "In tests on three to fourteen oxide cells each, other k-points, a higher cutoff or HSE06 moved the value at 300 K by under 2%. Twice the atoms moved Al₂O₃'s by 2%, and SiO₂'s by −1 ± 8%. VASP's force constants, with our own sum, agreed within 3% in two cells.", "cautions": ["Some of these results are doubtful; see the notes after them."], "at_300_k_w_per_m_k": 0.8, "its_standard_error_over_the_cells": 0.01, "by_cell_at_300_k_w_per_m_k": {"1": 0.794, "2": 0.758, "3": 0.821, "4": 0.786, "5": 0.842, "6": 0.797}, "thermal_diffusivity_at_300_k_mm2_per_s": 0.312, "by_temperature_w_per_m_k": {"100 K": 0.456, "150 K": 0.594, "200 K": 0.689, "250 K": 0.754, "300 K": 0.8, "400 K": 0.854, "500 K": 0.883, "600 K": 0.9}, "notes_on_the_results": {"cautions": ["In cell 1, the Bragg reflections are near or over our limit for a glass, so there may be some crystalline order."]}}, "minimum_thermal_conductivity": {"method": "Cahill and Pohl's formula, for comparison, with the speeds of sound from Voigt's averages of VASP's r²SCAN+rVV10 elastic constants. For those a learned potential proposed how the ions follow a strain.", "known_error": "For about 75 oxides and nitrides, the value at 300 K was a median 1.0 times the measured one, and 0.7 to 1.6 for eight in ten. Such cells' Young's moduli average about a fifth under the measured ones, so the speeds are probably a tenth low.", "longitudinal_and_transverse_speeds_km_per_s": [5.06, 2.44], "at_300_k_w_per_m_k": 0.91, "at_high_temperature_w_per_m_k": 1.0}, "thermodynamics": {"method": "Our harmonic sums over the same r²SCAN+rVV10 modes of our DFT code, at constant volume.", "known_error": "They weren't checked against measurements. They leave out anharmonicity, expansion, the glass transition and the configurational entropy.", "heat_capacity_j_per_g_k": {"100 K": 0.182, "150 K": 0.261, "200 K": 0.322, "250 K": 0.366, "300 K": 0.397, "400 K": 0.436, "500 K": 0.458, "600 K": 0.471}, "vibrational_entropy_at_300_k_j_per_k_and_mole_of_atoms": 22.3, "zero_point_energy_mev_per_atom": 61.3}, "vibrations": {"method": "Our sums over the same harmonic r²SCAN+rVV10 modes and Allen–Feldman diffusivities of our DFT code, with the cells pooled. A participation ratio is 1 where all atoms share a mode's energy equally.", "known_error": "They weren't checked against measurements. In four cells of various glasses, VASP's wavenumbers agreed within about 5 cm⁻¹ (root mean square). So small a cell describes the lowest band poorly, and overstates a localised mode's participation ratio.", "columns": ["per cent of the modes", "their mean diffusivity in mm²/s", "per cent of the conductivity at 300 K", "their mean participation ratio at Γ", "per cent of the infrared intensity at Γ, by the Born charges of every cell"], "by_wavenumber_per_cm": {"0 to 50": [2.1, 0.816, 7.0, 0.2, 0.4], "50 to 100": [9.8, 0.449, 17.6, 0.28, 1.5], "100 to 150": [12.4, 0.398, 19.6, 0.33, 2.7], "150 to 200": [10.1, 0.367, 14.2, 0.37, 3.9], "200 to 250": [8.7, 0.285, 9.2, 0.38, 6.1], "250 to 300": [7.2, 0.193, 4.9, 0.34, 7.3], "300 to 350": [6.2, 0.195, 4.0, 0.26, 11.0], "350 to 400": [6.1, 0.22, 4.2, 0.24, 15.2], "400 to 450": [6.4, 0.254, 4.8, 0.25, 15.7], "450 to 500": [6.5, 0.26, 4.5, 0.26, 12.4], "500 to 550": [6.6, 0.252, 4.1, 0.25, 8.7], "550 to 600": [6.0, 0.221, 3.0, 0.23, 6.0], "600 to 650": [5.5, 0.17, 1.9, 0.17, 4.7], "650 to 700": [4.3, 0.118, 0.9, 0.11, 3.2], "700 to 750": [1.6, 0.038, 0.1, 0.04, 0.8], "750 to 800": [0.4, 0.016, 0.0, 0.02, 0.4], "800 to 850": [0.1, 0.001, 0.0, 0.02, 0.0]}}, "dielectric_response": {"method": "Perturbation theory in r²SCAN+rVV10 by our DFT code, on a shifted 2×2×2 mesh, with the ions' part from the harmonic modes at Γ. One soft mode can dominate that part in a cell, so these are medians over every cell.", "known_error": "These weren't themselves checked against measurements. In 356 oxide cells both constants were a median 2% above those of a method in VASP, whose static constant erred by about 25% against measured oxides. That one was 1.6 to 1.8 times too high for five of nine films with much La or Zr, and only 0.4 to 0.6 of the four highest measured constants, those of Nb₂O₅, SrTa₂O₆, LaLuO₃ and a bismuth borate.", "electronic_dielectric_constant": 4.45, "static_dielectric_constant": 16.5, "mean_born_charges_e": {"In": 3.26, "O": -2.11, "Sn": 3.98, "Zn": 2.17}}, "run_times": ["r²SCAN+rVV10 relaxation, perturbation theory with a field and Allen–Feldman sums in our DFT code, 6 runs (98 to 103 atoms): 660 to 772 s each on 16 vCPUs (AMD EPYC)."]}